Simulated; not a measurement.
{"formula": "MnCoRhGe", "space_group": "F-43m", "property": "phonon-limited electrical resistivity", "method": {"name": "Harmonic phonons and their coupling to each spin's electrons by linear response in PBEsol, without spin–orbit coupling, and then the Boltzmann equation with the spins held in the ground state's order, whose result our own script scales to the converged plasma energies", "program": "dft", "known_error": "It leaves out magnons and disorder of the spins, and in our tests it gave 0.24 to 0.79 times the measured resistivities of seven magnets that are ordered at 300 K, and Fe's current a polarisation of 21%, against 77% measured in a film (arXiv:2412.20531)."}, "notes": ["Co and Rh are ordered here on sites with like surroundings, over which a real sample may mix them at random. The resistivity is the ordered model's. Scattering by disorder is left out, and can far outweigh the phonons', so the disordered alloy's may be many times higher.", "The mesh of phonons stands for a supercell 12 Å wide.", "The current is shared between the spins by Ziman's formula, as if only phonons scattered, and no collision flipped a spin.", "Magnons and disorder of the spins are left out. They add to the resistivity and mix the two spins' currents, the more so the nearer the ordering temperature is, which isn't calculated here.", "A magnet's phonons are interpolated plainly, with no correction from the mesh for the Fermi surface, which can put λ a fifth or more off.", "These numbers are for spins that are held in order, which can itself make directions differ. If the real crystal orders only below 300 K, or not at all, then at 300 K its current isn't polarised, and any disordered moments may scatter more than the phonons do.", "It's in PBEsol since we don't run r²SCAN's linear response on magnets.", "The remaining notes are on the crystal's structure and ground state.", "r²SCAN puts the magnetic metals Cr, Fe and Co too low in energy beside many of their compounds, so one that has been made can seem unstable, most of all where that element is among its competing phases.", "r²SCAN can give a metal moments that are too large, or that the real one lacks, and can choose the wrong order."], "caution": "Some of these results are doubtful; see the notes after them.", "values": {"resistivity_300K_microohm_cm": 16, "current_weighted_mean_free_path_300K_nm": null, "currents_spin_polarisation_towards_the_majority_percent": 94, "carriers_by_spin": {"majority": {"plasma_energy_eV": 4.7, "states_at_fermi_level_per_eV_per_atom": 0.26, "electron_phonon_coupling_lambda": 0.27, "transport_electron_phonon_coupling": 0.27}, "minority": {"has_next_to_no_states_at_fermi_level": true}}}, "structure": {"cell": {"a": 5.894}, "sites": [["Mn", "4a", 0, 0, 0], ["Co", "4c", 0.25, 0.25, 0.25], ["Rh", "4d", 0.75, 0.75, 0.75], ["Ge", "4b", 0.5, 0.5, 0.5]], "relaxed_in": "r²SCAN", "starting_structure": "a calculated one from the Materials Cloud three-dimensional crystals database, as copied in the data set Massive Atomic Diversity"}, "ground_state": {"method": "r²SCAN", "program": "dft", "energy_above_hull_meV_per_atom": 24, "magnetic_order": "ferromagnetic"}, "notes_on_the_results": {"notes": ["The values aren't for the structure given, but for the one to which it relaxes again in PBEsol, where its volume is 2.4% smaller. The moments within its atoms' spheres are 6% below the ground state's, and its net moment is 5.00 μB per formula unit, against the ground state's 5.05.", "The mean free path, weighted by the current, comes out at 104 nm.", "One spin has only small pockets, whose carriers have few states of that spin to scatter to. By Ziman's formula they carry 3% of the current and give nearly all of the mean free path, and the other spin's own path is 9.97 nm. Such pockets depend much on the functional, and collisions that flip a spin would shorten their carriers' paths most. So the mean free path isn't among the values.", "Any mean free path isn't scaled to the converged plasma energies, and its convergence wasn't checked. With an eighth of the points on the mesh for the Fermi surface, the resistivity differs by 4%. For any spin that carries much of the current, the full mesh's density of states is within 3% of the converged one. The phonons' own mesh wasn't refined. The phonons were calculated directly at none of the wavevectors that would double the primitive cell, so an instability there could be missed.", "The remaining notes are on the crystal's structure and ground state.", "The crystal lies 24 meV per atom above another structure of this formula, one from our own calculations in space group P4/nmm."]}, "run_times": {"this_property": ["PBEsol single point (4 atoms, 6×6×6 k-mesh, spin-polarised): 5 s on 4 vCPUs (AMD EPYC).", "PBEsol relaxation, 2 runs (4 atoms, spin-polarised): 9 s (9×9×9 k-mesh, 5 steps) and 20 s (16×16×16 k-mesh, 4 steps) on 4 vCPUs (AMD EPYC).", "PBEsol DFPT electron–phonon coupling with its ground state and Boltzmann resistivity (4 atoms, 9×9×9 k-mesh, 3×3×3 q-mesh, 24×24×24 fine k- and q-mesh, spin-polarised): 5.9 min on 16 vCPUs (AMD EPYC).", "Together these used 96 vCPU-minutes."]}}